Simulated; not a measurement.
{"formula": "K3PaSe8", "space_group": "I-42m", "property": "spin–orbit splittings at the band edges", "method": {"name": "r²SCAN with spin–orbit coupling", "program": "dft", "known_error": "In our tests on 11 semiconductors with no atom heavier than tellurium, r²SCAN's split-off energies were typically 5% under the measured ones (in Carrier and Wei, arXiv:cond-mat/0403409), while its gaps are usually too narrow, and its spin splittings have had only one test against measurement (Sakano et al., arXiv:1205.3005)."}, "notes": ["The bands, and so the gap, were made self-consistent with spin–orbit coupling, with no atom moved.", "Coordinates of k are in the reciprocal axes of the conventional cell.", "The remaining notes are on the crystal's structure and ground state.", "Few compounds of Pa have been made, so a missing competing phase is likelier than usual.", "The gap in r²SCAN+rVV10 is typically 20 to 30% too narrow, by our tests.", "With spin–orbit coupling a gap in r²SCAN+rVV10 is usually too narrow, so it needn't be nearer the real one than the gap without."], "structure": {"cell": {"a": 8.638, "c": 9.974}, "sites": [["K", "2a", 0, 0, 0], ["K", "4d", 0, 0.5, 0.25], ["Pa", "2b", 0, 0, 0.5], ["Se", "8i", 0.146, 0.146, 0.2804], ["Se", "8i", 0.2334, 0.2334, 0.4942]], "relaxed_in": "r²SCAN+rVV10", "starting_structure": "a guess, made by putting other elements into another crystal's structure, and relaxing or resizing it with learned potentials"}, "values": {"r²SCAN_gap_without_the_coupling_eV": 1.39, "r²SCAN_gap_with_the_coupling_eV": 1.21, "valence_top_at": "zone-boundary point k = (0.5, 0.5, 0)", "conduction_bottom_at": "near k = (0.58, 0, 0.33)", "valence_spin_splitting_meV": 0, "valence_spin_splitting_coefficient_α_eV_Å": "under 0.05", "conduction_spin_splitting_meV": 29, "conduction_spin_splitting_coefficient_α_eV_Å": 0.16}, "ground_state": {"method": "r²SCAN+rVV10", "program": "dft", "energy_above_hull_meV_per_atom": 2, "magnetic_order": "none"}, "notes_on_the_results": {"notes": ["Without the coupling, neither edge is a threefold level that lies clear of the other bands, so no split-off energy is given.", "Spins at the valence edge: the band's two branches lie within 1 meV of each other. Near the zone-boundary point k = (0.5, 0.5, 0) they have no splitting that is linear in k, or one with a coefficient under 0.05 eV Å. The fit gives about 0.049, which is too small to be resolved here.", "Spins at the conduction edge: the band's two branches lie 29 meV apart. The edge lies 0.121 Å⁻¹ from the zone-boundary point k = (0.5, 0, 0.5), where time reversal makes them meet, and 9.4 meV lower than the band there. Near that point they part by 2αk, with a linear coefficient α of 0.16 eV Å roughly along [0 0 1] and next to nothing across it. The spins keep mostly to one axis, roughly along [1 0 2]. Their component along it makes up 100% of their squared length, with each direction of k weighted by its splitting squared. The points that are equivalent to it, or nearly, have other axes, and over them all the share is 87%. Rashba's pattern makes up 10% of the spins' squared length, with the same weights."]}, "run_times": {"this_property": ["r²SCAN single point, 2 runs (12 atoms): 17 s (3×3×3 k-mesh) and 29 s (5×5×5 k-mesh) on 4 vCPUs (Intel Xeon).", "r²SCAN single point with band energies, 3 runs (12 atoms, 3×3×3 k-mesh): from 28 s (bands at 15 k-points) to 41 s (bands at 39 k-points) on 4 vCPUs (Intel Xeon), summing to 1.7 min.", "r²SCAN+SOC single point with band energies (12 atoms, 3×3×3 k-mesh, with a search for the band edges over many further k-points): 73 s on 16 vCPUs (Intel Xeon).", "Together these used 29 vCPU-minutes."]}}